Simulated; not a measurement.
{"formula": "La2Pd4AsP3", "space_group": "P-4m2", "property": "orbital make-up of the electronic states", "method": {"name": "r²SCAN, with Löwdin's projections of the states", "program": "our DFT code", "known_error": "In our tests on 61 crystals, our DFT code and VASP agreed within 0.05 eV on a centre and 1 point on a share nine times in ten, but another choice of orbitals often changes a share by 10 to 60% of itself, and typically moves a centre by 0.1 eV, or by 0.3 for an early metal's d and 0.7 for a metal's p."}, "notes": ["Our DFT code projects the states on free atoms' orbitals, made orthogonal by Löwdin's method, and our own script averages over energy, so counts and shares are approximate.", "A shell's centre is the mean energy of the middle 80% of its filled states, over all its element's atoms, and its marks are the means around their 10% and 90% points. Its count includes its share of the bonds, so a formally empty shell has one too.", "Energies are from the Fermi level, and states are counted down to −12 eV, or −17 for La 5d, As 4s, As 4p and P 3p. A shell may have gaps between its marks, so its centre is a mean and needn't be a level. Weight in a distant band can pull a mark far out, and the centre too.", "Densities of states are of both spins, and are converged to about 5%, except beside narrow peaks and in dips. Those at the Fermi level are averaged over about 0.1 eV, so beside a steep edge they take in its tail.", "The rest of the states lies in shells that aren't named, such as most elements' outer s, or in no orbital, as between the atoms. Most metals' empty p shells aren't projected on, so their neighbours' counts and shares take in part of that weight.", "The d shell of La is wide enough to take in part of the neighbours' states, so its weight in the filled states and at the Fermi level can be too high.", "The f shell of La is empty in the free atom, so its count is mixed in from other states, and its weight in the filled states and at the Fermi level depends much on the projection."], "structure": {"cell": {"a": 4.373, "c": 9.639}, "sites": [["La", "2g", 0, 0.5, 0.2497], ["Pd", "1a", 0, 0, 0], ["Pd", "1b", 0.5, 0.5, 0], ["Pd", "2g", 0, 0.5, 0.6205], ["As", "1c", 0.5, 0.5, 0.5], ["P", "1d", 0, 0, 0.5], ["P", "2g", 0, 0.5, 0.87]], "relaxed_in": "r²SCAN", "starting_structure": "a calculated one from the Alexandria database"}, "values": {"filled_shells": {"La 5d": {"electrons_per_atom": 2.1, "centre_eV": -3.02, "lower_mark_eV": null, "upper_mark_eV": -0.6}, "La 4f": {"electrons_per_atom": 0.2, "centre_eV": -2.12, "lower_mark_eV": -5.6, "upper_mark_eV": -0.3}, "Pd 4d": {"electrons_per_atom": 9.2, "centre_eV": -3.81, "lower_mark_eV": -5.7, "upper_mark_eV": -1.7}, "As 4s": {"electrons_per_atom": 1.6, "centre_eV": -11.49, "lower_mark_eV": -13.0, "upper_mark_eV": -3.6}, "As 4p": {"electrons_per_atom": 3.4, "centre_eV": -4.17, "lower_mark_eV": -6.7, "upper_mark_eV": -1.0}, "P 3p": {"electrons_per_atom": 3.6, "centre_eV": -3.93, "lower_mark_eV": -6.1, "upper_mark_eV": -0.8}}, "states_at_the_fermi_level_per_eV_per_atom": 0.29, "mean_states_per_eV_per_atom_in_ranges_from_the_fermi_level": {"−1.5 to 0 eV": 0.54, "−0.3 to 0 eV": 0.33, "0 to 0.3 eV": 0.33, "0 to 1.5 eV": 0.34}, "shares_at_the_fermi_level_percent": {"Pd 4d": 31, "P 3p": 31, "La 5d": 18, "As 4p": 7, "La 4f": 5, "As 4s": 1, "the rest": 7}, "states_at_the_fermi_level_per_eV_per_atom_of_its_element": {"La 5d": 0.27, "La 4f": 0.074, "Pd 4d": 0.23, "As 4s": 0.021, "As 4p": 0.21, "P 3p": 0.3}}, "ground_state": {"method": "r²SCAN", "program": "our DFT code", "energy_above_hull_meV_per_atom": 45, "magnetic_order": "none"}, "notes_on_the_results": {"notes": ["Part of La 5d lies far down, among the s bands, which pull its lower mark down to −8.9 eV, so that isn't given as a value.", "Within 1.5 eV of the Fermi level the density of states, per eV and atom and averaged over about 0.1 eV, is highest (0.73) at −0.70 eV. Within 1.5 eV of the Fermi level it is lowest (0.23) at +1.10 eV."]}, "run_times": {"this_property": ["Our DFT code, r²SCAN single point with density of states (10 atoms, 256 k-points, 1,575-point k-mesh for the density of states): 26 s on 16 vCPUs (AMD EPYC)."]}}